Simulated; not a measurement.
{"formula": "Li2SO4·H2O", "space_group": "P2_1", "property": "relaxed structure and ground state", "method": {"name": "LDA", "program": "dft", "in_general": "The crystal is relaxed with density functional theory in a plane-wave PAW code, using LDA, the local density approximation, with spin. DFT starts from a learned potential's guess (PET-MAD or PET-OMat) where that lies near the starting structure, and from the starting structure too where the guess goes far. A few collinear magnetic orders are tried wherever a moment survives, and the relaxation keeps the starting symmetry unless such an order lowers it. All this is at 0 K, for perfectly ordered crystals, without zero-point energy, spin–orbit coupling, a Hubbard U or long-range dispersion forces.", "caveats": ["Its PAW files were made for PBE, and in tests two programs' LDA formation energies typically differed by 0.01 eV per atom, and by 0.02 in oxides."]}, "values": {"volume_Å3_per_atom": 9.55, "density_g_per_cm3": 2.22, "formation_energy_eV_per_atom": -1.93, "band_gap_eV": 5.98, "least_direct_gap_eV": 6.0, "magnetic_order": "none"}, "structure": {"cell": {"a": 5.352, "b": 4.662, "c": 7.996, "beta": 106.71}, "sites": [["Li", "2a", 0.0628, 0, 0.3954], ["Li", "2a", 0.1963, 0.5104, 0.0086], ["H", "2a", 0.4761, 0.8782, 0.3179], ["H", "2a", 0.492, 0.636, 0.5362], ["S", "2a", 0.2127, 0.0097, 0.7916], ["O", "2a", 0.0596, 0.1204, 0.6194], ["O", "2a", 0.107, 0.1294, 0.9288], ["O", "2a", 0.1875, 0.6935, 0.791], ["O", "2a", 0.4194, 0.9503, 0.4181], ["O", "2a", 0.4871, 0.0966, 0.8245]], "relaxed_in": "LDA", "starting_structure": "a measured one from the Crystallography Open Database", "before_relaxation": {"space_group": "P2_1", "cell": {"a": 5.454, "b": 4.857, "c": 8.173, "beta": 107.37}, "sites": [["Li", "2a", 0.0609, 0, 0.3943], ["Li", "2a", 0.1967, 0.5103, 0.0062], ["H", "2a", 0.4673, 0.9042, 0.3082], ["H", "2a", 0.4955, 0.643, 0.5634], ["S", "2a", 0.2076, 0.0134, 0.7922], ["O", "2a", 0.0662, 0.1273, 0.6217], ["O", "2a", 0.1003, 0.1364, 0.9217], ["O", "2a", 0.169, 0.7148, 0.7896], ["O", "2a", 0.4127, 0.9854, 0.397], ["O", "2a", 0.478, 0.0844, 0.8297]]}}, "measured": ["Measured at an unlisted temperature: a = 5.454 Å, b = 4.857 Å, c = 8.173 Å and β = 107.37° (Smith et al., The Journal of Chemical Physics, 1968; COD 1008190). The relaxed volume is 7.5% smaller. In the measured cell, the relaxed fractional coordinates put every atom within 0.22 Å of its measured place."], "notes_on_the_results": {"notes": ["Relaxed Li₂SO₄·H₂O: space group P2_1, 20 atoms in the primitive cell, 9.55 Å³ per atom, 2.22 g/cm³", "Neighbours: Li1 and Li2 have 4 O at 1.87 to 1.93 Å [LiO₄, with angles of 100 to 127°]. H1 has 1 O at 0.99 Å, and faces 1 O at 1.79 Å (O–H···O 151°). H2 has 1 O at 1.00 Å, and faces 1 O at 1.73 Å (O–H···O 160°). S has 4 O (1 at 1.47 and 3 at 1.48 Å). O1, O2 and O3 have 1 S at 1.48 Å and 2 Li at 1.88 to 1.93 Å. O4 has 2 H at 0.99 and 1.00 Å (111° apart) and 1 Li at 1.88 Å. O5 has 1 S at 1.47 Å and 1 Li at 1.87 Å. The shortest Li–Li distance is 3.05 Å.", "Formation energy: −1.930 eV per atom, from bcc Li (space group Im-3m), H₂ molecules, orthorhombic S₈ (space group Fddd) and O₂ molecules.", "Magnetism: no moments survive from a start with parallel spins.", "Band gap (LDA): 5.98 eV, indirect, from the zone-boundary point k = (0, 0.5, 0) to Γ. The least direct gap is 6.00 eV, at Γ. Here k is in the reciprocal axes of the conventional cell."]}, "run_times": {"this_calculation": ["LDA single point, 2 runs (20 atoms): 12 s (48 k-points, spin-polarised) and 12 s (192 k-points) on 4 vCPUs (AMD EPYC).", "LDA relaxation (20 atoms, 48 k-points, 10 steps): 36 s on 4 vCPUs (AMD EPYC).", "LDA single point with band energies (20 atoms, 60 k-points, bands at 120 k-points): 6 s on 16 vCPUs (AMD EPYC).", "LDA single point with band energies (20 atoms, 60 k-points, bands at 19 k-points): 10 s on 4 vCPUs (AMD EPYC).", "Together these used 6.3 vCPU-minutes."]}}